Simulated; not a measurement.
{"formula": "Sr6MgGa2", "space_group": "Immm", "property": "electric field gradients and quadrupole couplings", "method": {"name": "r²SCAN", "program": "dft", "known_error": "In our tests on 74 crystals, none a known magnet or with a U, 83 quadrupole couplings lay typically 10% from the measured ones, but small ones can be far off, and in four salts with nearly degenerate d orbitals Fe's Mössbauer splittings were mostly 1.6 to 3 times too large."}, "notes": ["The gradients are for atoms at rest. Vzz is the tensor's principal value of largest size. A coupling is the size of eQVzz/h, for the isotope's tabulated quadrupole moment Q (Stone, IAEA, INDC(NDS)-0833, 2021). A site's number counts its element's sites in the structure's order.", "The gradients are those of the magnetic state, whose order, uneven filling of the orbitals or slight distortion can give a site a gradient or an asymmetry that the structure's symmetry forbids. Where it makes a site's atoms differ, the largest is given. An NQR line leaves out the hyperfine field of that order, which would split it."], "caution": "Some of these results are doubtful; see the notes after them.", "values": {"sites": {"Sr1": {"Vzz_1e21_V_per_m2": -4.36, "asymmetry": 0.79, "isotope": "87Sr", "quadrupole_coupling_size_MHz": 32.2, "highest_NQR_line_MHz": 5.08}, "Sr2": {"Vzz_1e21_V_per_m2": null}, "Sr3": {"Vzz_1e21_V_per_m2": -8.01, "asymmetry": 0.11, "isotope": "87Sr", "quadrupole_coupling_size_MHz": 59.1, "highest_NQR_line_MHz": 9.84}, "Mg1": {"Vzz_1e21_V_per_m2": -1.26, "asymmetry": 0.63, "isotope": "25Mg", "quadrupole_coupling_size_MHz": 6.08, "highest_NQR_line_MHz": 1.71}, "Mg2": {"Vzz_1e21_V_per_m2": null}, "Ga1": {"Vzz_1e21_V_per_m2": 6.01, "asymmetry": 0.37, "Vzz_axis": "along b (towards a neighbouring Mg)", "isotope": "69Ga", "quadrupole_coupling_size_MHz": 24.9, "highest_NQR_line_MHz": 12.7}, "Ga2": {"Vzz_1e21_V_per_m2": -5.36, "asymmetry": 0.0, "Vzz_axis": "along c (towards a neighbouring Ga)", "isotope": "69Ga", "quadrupole_coupling_size_MHz": 22.1, "highest_NQR_line_MHz": 11.1}}}, "structure": {"cell": {"a": 10.952, "b": 10.937, "c": 12.072}, "sites": [["Sr", "8l", 0, 0.1947, 0.2479], ["Sr", "8m", 0.326, 0, 0.3364], ["Sr", "8n", 0.2833, 0.1817, 0], ["Mg", "2a", 0, 0, 0], ["Mg", "2c", 0.5, 0.5, 0], ["Ga", "4g", 0, 0.304, 0], ["Ga", "4j", 0.5, 0, 0.108]], "relaxed_in": "r²SCAN", "starting_structure": "a calculated one from the Alexandria database"}, "ground_state": {"method": "r²SCAN", "program": "dft", "energy_above_hull_meV_per_atom": 27, "magnetic_order": "ferrimagnetic"}, "notes_on_the_results": {"notes": ["In 10²¹ V/m², Vzz comes out as −1.25 (asymmetry 0.67) at Sr2 and −0.86 (asymmetry 0.48) at Mg2. That isn't given as a value, since it changes much with the k-points.", "At Ga1, a coarser mesh of k-points changes the gradient by 6%.", "At Ga2, a coarser mesh of k-points changes the gradient by 11%.", "At Sr1, Sr3 and Mg1, a coarser mesh of k-points may change the gradient by up to a quarter, or by 0.04 × 10²¹ V/m² where it is small.", "The remaining notes are on the crystal's structure and ground state.", "DFT often gives a metal weak moments that the real one lacks, so this one's may not be real."]}, "run_times": {"this_property": ["r²SCAN single point with electric field gradients (18 atoms, 288 k-points, spin-polarised): 17 min on 32 vCPUs (AMD EPYC).", "r²SCAN single point with electric field gradients (18 atoms, 5×5×5 k-mesh, spin-polarised): 4.6 min on 16 vCPUs (AMD EPYC).", "r²SCAN single point (18 atoms, 5×5×5 k-mesh, spin-polarised): 14 min on 16 vCPUs (AMD EPYC).", "Together these used 14 vCPU-hours."]}}